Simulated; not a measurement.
{"formula": "MgSb2F8", "space_group": "C2/m", "property": "refractive index and optical absorption", "method": {"name": "r²SCAN+rVV10 by independent particles, moved to HSE06's gap, without excitons, local fields, phonons or spin–orbit coupling", "program": "dft", "known_error": "In our tests on 54 crystals with direct gaps over 1.2 eV, it missed the refractive index measured below the gap by 3% on average, while Abbe numbers were about a quarter too high, and absorption near the edge was often only half the measured."}, "notes": ["Local fields would lower the index and the absorption most for light polarised perpendicular to its chains. If p, d or f levels of Sb form a band edge, spin–orbit coupling mixes them, which can brighten a weak or forbidden transition, though not one that parity forbids, and can shrink the spread between polarisations.", "The onsets rest on HSE06's gap, which is too narrow in such halides, and leave out excitons, which lower a real edge and so take back part of that error. In our tests on five, that gap lay from 1.5 eV under the measured edge of absorption to 0.3 above it.", "Coordinates of k are in the reciprocal axes of the conventional cell.", "The remaining notes are on the crystal's structure and ground state.", "The gap of a halide in r²SCAN+rVV10 is typically 25 to 35% too narrow, by our tests."], "caution": "Some of these results are doubtful; see the notes after them.", "structure": {"cell": {"a": 9.532, "b": 7.482, "c": 4.726, "beta": 108.58}, "sites": [["Mg", "2a", 0, 0, 0], ["Sb", "4i", 0.3019, 0, 0.5841], ["F", "4i", 0.1209, 0, 0.7491], ["F", "4i", 0.3842, 0, 0.2379], ["F", "8j", 0.1495, 0.1682, 0.2886]], "relaxed_in": "r²SCAN+rVV10", "starting_structure": "a calculated one from the Alexandria database"}, "values": {"refractive_index_at_long_wavelengths": 1.65, "electronic_permittivity": 2.71, "refractive_index_at_589_nm": 1.67, "refractive_index_at_589_nm_by_polarisation": {"at 52° from a": 1.63, "at 34° from c": 1.69, "along b": 1.69}, "birefringence_at_long_wavelengths": 0.056, "birefringence_at_589_nm": 0.061, "abbe_number": 36, "onset_of_direct_absorption_at_1_per_μm_eV": 5.34, "onset_above_band_gap_eV": 0.01, "onset_of_direct_absorption_at_10_per_μm_eV": 5.74, "direct_absorption_at_589_nm_per_μm": 0, "efficiency_of_an_ideal_solar_cell_0.5_μm_thick_by_direct_absorption_percent": 0.0}, "ground_state": {"method": "r²SCAN+rVV10", "program": "dft", "energy_above_hull_meV_per_atom": 90, "magnetic_order": "none"}, "notes_on_the_results": {"notes": ["Every transition is moved up by 0.88 eV, which makes the least direct gap 5.34 eV, as in HSE06. That is also its band gap.", "The transition across r²SCAN+rVV10's least direct gap, at a point near k = (0, 0.29, 0.5), is weak: its Kane energy 2|p|²/m is 0.97 eV, as a mean over polarisations. The first transition at that point whose mean Kane energy is 1 eV or more lies 1.35 eV higher.", "Some polarisation reaches 1 per μm at 5.34 eV, and at 5.99 eV all of them do, a spread of 0.65 eV. The first polarisation lies along b and the last at 16° from a, 90° apart.", "Up to 12 eV, the mean ε₂, smoothed by 0.1 eV, has peaks of 3.5 at 7.0 eV, 3.4 at 8.5 eV, 2.9 at 9.3 eV and 1.7 at 11.0 eV.", "Spin–orbit coupling, which is left out, narrows the least direct gap by 0.06 eV, and may move the onsets by as much."]}, "run_times": {"this_property": ["HSE06 single point with band energies (11 atoms, 36 k-points, bands at 6 k-points): 13 s on 16 vCPUs (AMD EPYC).", "r²SCAN+rVV10 single point with independent-particle optics (11 atoms, 120 k-points, 60-point k-mesh for the optics, 83 bands, k·p interpolation between the k-points): 35 s on 4 vCPUs (AMD EPYC).", "r²SCAN+rVV10 single point with independent-particle optics (11 atoms, 120 k-points, 1 k-point for the optics, 20 empty bands): 18 s on 4 vCPUs (AMD EPYC).", "Together these used 7.0 vCPU-minutes."]}}